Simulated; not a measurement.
{"formula": "Al2SiO4F2", "space_group": "Pnma", "property": "electronic permittivity and Born charges", "method": {"name": "HSE06 perturbation theory, with the ions held, on the structure from r²SCAN", "program": "dft", "known_error": "In our tests of HSE06 on 19 crystals without moments, the electronic permittivity was typically 2% from the measured one, and at worst 35% too low."}, "notes": ["The indices and the reflectance, at normal incidence, hold well below the gap and above the vibrations, and the polarisability is by Clausius and Mossotti's relation. A single permittivity is a mean over directions, and the single index and the reflectance follow from the mean electronic permittivity. The principal indices are listed lowest first, and the birefringence is their spread.", "Tensors have x along a and y in the plane of a and b, and a Born tensor is that of the atom at its site's listed position, with a row for each direction of the field. An element's sites are numbered in the structure's order.", "The structure's stability wasn't tested in HSE06.", "The remaining notes are on the crystal's structure and ground state.", "The gap in r²SCAN is typically 20 to 30% too narrow, by our tests."], "values": {"electronic_permittivity": 2.55, "refractive_index": 1.6, "principal_refractive_indices": [1.593, 1.597, 1.604], "birefringence": 0.01, "reflectance_below_the_gap": 0.053, "electronic_polarisability_Å3_per_formula_unit": 6.99, "electronic_permittivity_tensor": [[2.55, 0, 0], [0, 2.57, 0], [0, 0, 2.54]], "born_charges_e": [{"site": "Al", "mean": 3.05, "tensor": [[3.05, 0.08, 0.01], [0.04, 3.14, -0.16], [-0.06, 0.1, 2.97]]}, {"site": "Si", "mean": 3.29, "tensor": [[3.33, 0, 0.01], [0, 3.19, 0], [-0.08, 0, 3.36]]}, {"site": "O1", "mean": -1.81, "tensor": [[-1.58, 0, 0.62], [0, -1.7, 0], [0.64, 0, -2.16]]}, {"site": "O2", "mean": -1.78, "tensor": [[-2.45, 0, 0.37], [0, -1.6, 0], [0.38, 0, -1.28]]}, {"site": "O3", "mean": -1.79, "tensor": [[-1.53, 0.05, -0.29], [0.03, -2.06, -0.49], [-0.3, -0.45, -1.78]]}, {"site": "F", "mean": -1.12, "tensor": [[-1.17, -0.16, 0.34], [-0.16, -1.03, 0.2], [0.33, 0.18, -1.15]]}]}, "measured": ["Measured: refractive index 1.61 (topaz, mean of principal indices).", "Measured: refractive index 1.62 (topaz, at 589 nm, mean index).", "Measured: size of the birefringence 0.008 (topaz, single crystal, at 589 nm, pale pink gem, some OH for F).", "Measured: size of the birefringence 0.01 (topaz, natural, some OH for F).", "Measured: size of the birefringence 0.008 (topaz, at 589 nm)."], "structure": {"cell": {"a": 8.796, "b": 8.392, "c": 4.652}, "sites": [["Al", "8d", 0.1306, 0.0829, 0.0966], ["Si", "4c", 0.4402, 0.25, 0.8976], ["O", "4c", 0.0317, 0.25, 0.296], ["O", "4c", 0.2559, 0.25, 0.9578], ["O", "8d", 0.0108, 0.5922, 0.2107], ["F", "8d", 0.2476, 0.5569, 0.9023]], "relaxed_in": "r²SCAN", "starting_structure": "a measured one from the Crystallography Open Database"}, "ground_state": {"method": "r²SCAN", "program": "dft", "energy_above_hull_meV_per_atom": 0, "magnetic_order": "none"}, "run_times": {"this_property": ["HSE06 single point (36 atoms, 8 k-points): 16 s on 16 vCPUs (AMD EPYC).", "HSE06 DFPT permittivity and Born charges with their ground state (36 atoms, 8 k-points): 4.1 min on 16 vCPUs (AMD EPYC).", "Together these used 69 vCPU-minutes."]}}